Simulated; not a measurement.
{"material": "amorphous Si₇₈B₁₄Ca₈ oxynitride with 78% N", "family": "silicate glasses and oxynitrides", "design": {"base": "Si", "second": "B", "second_percent": 14, "third": "Ca", "third_percent": 8, "fourth": null, "fourth_percent": 0, "nitrogen": 78}, "nominal_atomic_percent": {"B": 6.01, "Ca": 3.43, "N": 44.54, "O": 12.56, "Si": 33.46}, "method": "The learned potential PET-MAD-S 1.6 cooled 6 melts of about 99 atoms (starting temperature 3900 to 4300 K) at 110 to 120 K/ps, with its pressure corrected to DFT's, to 45% of their starting temperature, and then to 300 K in a few ps. r²SCAN+rVV10 then relaxed each glass's atoms and volume at 0 K. Springs kept the hot anions from pairing. So fast a quench leaves more disorder than a real glass has, and the composition may really crystallise or unmix. VASP then calculated the cells in r²SCAN+rVV10 at one k-point, without spin. A learned potential proposes how the ions follow a strain or a field, and directions in which it slides are pinned. That can leave one cell's modulus a fifth too high. The moduli are Voigt's averages, an upper bound. Neighbours are counted within 1.32 times the cation's usual distance to its three nearest anions, and their means are over the cations. The mean bond length averages each kind of bond's median. The formation energy is from the elements' crystals and molecules, with no correction. The electrons' responses are plain r²SCAN's. The spectrum is of independent electrons on a finer mesh, with the empty bands raised by HSE06's shift. Tauc's line is fitted where α is 30,000 to 200,000 per cm, and no gap is given where it ends well below the cells' lowest transitions. The index is at 633 nm, from ε∞ in a finite field, with that spectrum's dispersion.", "check_against_measurements": {"summary": "Against measurements on dense films and bulk glasses of oxides and oxynitrides, this method's mean error, and its root-mean-square error in a change, were: density 1% low and 5% (45 cases); Young's modulus 18% low and 21% (29 cases); index 1% high and 3% (34 cases); dielectric constant κ 3% low and 37% (76 cases); Tauc gap 13% low and 23% (31 cases, and 1 with no value). Over amorphous materials of all sorts, they were 1% high and 2% for 50 bond lengths, and 1% high and 13% for 53 coordination numbers. No formation energy or thermal conductivity was compared.", "properties": {"density": {"bar": "met", "least_change_taken_as_resolved": "12%"}, "Young's modulus": {"bar": "missed, with an error in a change of 21% (23% among films), against a bar of 11% and 64% for predicting no change", "least_change_taken_as_resolved": "26%"}, "refractive index": {"bar": "missed, with an error in a change of 4.1% among films, against a bar of 3.5% and 19% for predicting no change", "least_change_taken_as_resolved": "7%"}, "dielectric constant κ": {"bar": "missed, with an error in a change of 37% (45% among films), against a bar of 15% and 90% for predicting no change", "least_change_taken_as_resolved": "45%"}, "Tauc gap": {"bar": "missed, with an error in a change of 23%, against a bar of 9% and 39% for predicting no change", "least_change_taken_as_resolved": "26%"}, "mean bond length": {"bar": "missed, with an error in a change of 2.7% among films, against a bar of 2% and 22% for predicting no change", "least_change_taken_as_resolved": "4%"}, "mean coordination number": {"bar": "missed, with an error in a change of 13% (15% among films), against a bar of 10% and 69% for predicting no change", "least_change_taken_as_resolved": "17%"}}}, "density_g_per_cm3": {"mean": 2.861, "standard_error": 0.039, "cells": 6}, "youngs_modulus_gpa": {"mean": 189.317, "standard_error": 5.004, "cells": 6}, "refractive_index": {"mean": 1.92, "standard_error": 0.013, "cells": 4}, "static_dielectric_constant": {"mean": 8.351, "standard_error": 0.219, "cells": 4}, "tauc_gap_ev": {"mean": 4.731, "standard_error": 0.185, "cells": 4}, "mean_coordination": {"mean": 4.071, "standard_error": 0.026, "cells": 6}, "mean_bond_length_angstrom": {"mean": 1.799, "standard_error": 0.009, "cells": 6}, "formation_energy_ev_per_atom": {"mean": -1.447, "standard_error": 0.015, "cells": 6}, "neighbours": {"B": {"N": {"number": 2.75, "median_distance_angstrom": 1.462}, "O": {"number": 0.361, "median_distance_angstrom": 1.376}}, "Ca": {"N": {"number": 4.6, "median_distance_angstrom": 2.588}, "O": {"number": 1.75, "median_distance_angstrom": 2.501}}, "N": {"B": {"number": 0.375, "median_distance_angstrom": 1.462}, "Ca": {"number": 0.348, "median_distance_angstrom": 2.588}, "Si": {"number": 2.5, "median_distance_angstrom": 1.741}}, "O": {"B": {"number": 0.176, "median_distance_angstrom": 1.376}, "Ca": {"number": 0.473, "median_distance_angstrom": 2.501}, "Si": {"number": 1.824, "median_distance_angstrom": 1.652}}, "Si": {"N": {"number": 3.333, "median_distance_angstrom": 1.741}, "O": {"number": 0.682, "median_distance_angstrom": 1.652}}}, "spectrum": {"note": "Near and below the gap it includes the defect states that so fast a quench leaves.", "photon_energy_ev": [3.7, 4.2, 4.7, 5.2, 5.7, 6.2, 6.7, 7.2, 7.7], "epsilon_2": [0.0, 0.006, 0.047, 0.171, 0.383, 0.76, 1.354, 1.99, 2.64]}, "notes_on_the_results": {"remarks": ["HSE06's highest filled and lowest empty levels at Γ, which may be a defect's, lie 3.86, 4.70, 4.43, 4.20 eV apart in the cells. It puts the six levels on each side of the gap 0.94 eV further apart, on average, than r²SCAN does.", "Tauc's line is fitted to the cells' mean r²SCAN spectrum of independent electrons, raised by that much, where α is 30,000 to 200,000 cm⁻¹. α first reaches 10,000 cm⁻¹ at 5.05 eV and 100,000 cm⁻¹ at 6.20 eV.", "The cells' own indices are 1.900, 1.897, 1.934, 1.950, and those cells' mean density is 2.853 g/cm³."]}, "run_times": ["melt and quench on the learned potential PET-MAD-S 1.6, 6 runs (98 to 100 atoms): 6,685 to 7,500 s each on 4 vCPUs (AMD EPYC).", "r²SCAN+rVV10 relaxation in VASP, 6 runs (98 to 100 atoms): 194 to 323 s each on 16 vCPUs (AMD EPYC, Intel Xeon).", "r²SCAN response to a field in VASP, 4 runs (98 to 100 atoms): 521 to 625 s each on 16 vCPUs (AMD EPYC, Intel Xeon).", "r²SCAN+rVV10 force constants in VASP, 4 runs (98 to 100 atoms): 381 to 623 s each on 16 vCPUs (AMD EPYC, Intel Xeon).", "r²SCAN+rVV10 elastic constants in VASP, 6 runs (98 to 100 atoms): 494 to 839 s each on 16 vCPUs (AMD EPYC, Intel Xeon).", "HSE06 levels in VASP, 4 runs (98 to 100 atoms): 93 to 380 s each on 16 vCPUs (AMD EPYC).", "r²SCAN optical spectrum in VASP, 4 runs (98 to 100 atoms): 316 to 538 s each on 16 vCPUs (AMD EPYC, Intel Xeon)."]}